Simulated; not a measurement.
{"formula": "Pd12In3Bi", "space_group": "P4/mmm", "property": "orbital make-up of the electronic states", "method": {"name": "r²SCAN, with Löwdin's projections of the states", "program": "our DFT code", "known_error": "In our tests on 61 crystals, our DFT code and VASP agreed within 0.05 eV on a centre and 1 point on a share nine times in ten, but another choice of orbitals often changes a share by 10 to 60% of itself, and typically moves a centre by 0.1 eV, or by 0.3 for an early metal's d and 0.7 for a metal's p."}, "notes": ["Our DFT code projects the states on free atoms' orbitals, made orthogonal by Löwdin's method, and our own script averages over energy, so counts and shares are approximate.", "A shell's centre is the mean energy of the middle 80% of its filled states, over all its element's atoms, and its marks are the means around their 10% and 90% points. Its count includes its share of the bonds, so a formally empty shell has one too.", "Energies are from the Fermi level, and states are counted down to −12 eV, or −17 for In 5s, In 5p, Bi 6s and Bi 6p. A shell may have gaps between its marks, so its centre is a mean and needn't be a level. Weight in a distant band can pull a mark far out, and the centre too.", "Densities of states are of both spins, and are converged to about 5%, except beside narrow peaks and in dips. Those at the Fermi level are averaged over about 0.1 eV, so beside a steep edge they take in its tail.", "The rest of the states lies in shells that aren't named, such as most elements' outer s, or in no orbital, as between the atoms. Most metals' empty p shells aren't projected on, so their neighbours' counts and shares take in part of that weight.", "These states are calculated without spin–orbit coupling, which would split Bi 6p and In 5p."], "values": {"filled_shells": {"Pd 4d": {"electrons_per_atom": 9.4, "centre_eV": -2.49, "lower_mark_eV": -4.3, "upper_mark_eV": -0.8}, "In 5s": {"electrons_per_atom": 1.1, "centre_eV": -5.9, "lower_mark_eV": -7.7, "upper_mark_eV": -0.6}, "In 5p": {"electrons_per_atom": 1.9, "centre_eV": -3.6, "lower_mark_eV": -5.6, "upper_mark_eV": -1.3}, "Bi 6s": {"electrons_per_atom": 1.7, "centre_eV": -11.15, "lower_mark_eV": -12.5, "upper_mark_eV": -2.0}, "Bi 6p": {"electrons_per_atom": 2.9, "centre_eV": -4.56, "lower_mark_eV": -6.0, "upper_mark_eV": -1.5}}, "states_at_the_fermi_level_per_eV_per_atom": 0.62, "mean_states_per_eV_per_atom_in_ranges_from_the_fermi_level": {"−1.5 to 0 eV": 1.32, "−0.3 to 0 eV": 0.9, "0 to 0.3 eV": 0.34, "0 to 1.5 eV": 0.3}, "shares_at_the_fermi_level_percent": {"Pd 4d": 76, "In 5s": 5, "In 5p": 5, "Bi 6p": 2, "the rest": 11}, "states_at_the_fermi_level_per_eV_per_atom_of_its_element": {"Pd 4d": 0.62, "In 5s": 0.17, "In 5p": 0.16, "Bi 6s": 0.024, "Bi 6p": 0.24}}, "structure": {"cell": {"a": 4.016, "c": 16.151}, "sites": [["Pd", "1a", 0, 0, 0], ["Pd", "1b", 0, 0, 0.5], ["Pd", "2g", 0, 0, 0.2483], ["Pd", "4i", 0, 0.5, 0.1233], ["Pd", "4i", 0, 0.5, 0.3704], ["In", "1c", 0.5, 0.5, 0], ["In", "2h", 0.5, 0.5, 0.2449], ["Bi", "1d", 0.5, 0.5, 0.5]], "relaxed_in": "r²SCAN", "starting_structure": "a calculated one from the Alexandria database"}, "ground_state": {"method": "r²SCAN", "program": "our DFT code", "energy_above_hull_meV_per_atom": 19, "magnetic_order": "none"}, "notes_on_the_results": {"notes": ["Within 1.5 eV of the Fermi level the density of states, per eV and atom and averaged over about 0.1 eV, is highest (2.67) at the lower end of that range. Within 1.5 eV of the Fermi level it is lowest (0.18) at +0.65 eV."]}, "run_times": {"this_property": ["Our DFT code, r²SCAN single point with density of states (16 atoms, 243 k-points, 1,024-point k-mesh for the density of states): 36 s on 16 vCPUs (AMD EPYC)."]}}